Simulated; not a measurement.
{"formula": "Ba(O2)5", "space_group": "P4/mmm", "property": "band gap and magnetic moments under pressure", "method": {"name": "r²SCAN+rVV10, from cells of slightly less and more volume with the shape and atoms relaxed, at 0 K", "program": "dft", "known_error": "In our tests of r²SCAN on nine mostly stiff crystals without moments, the gap's dE/d ln V was on average 1.0 eV from the measured one and its dE/dP 7 meV per GPa, though a soft crystal's error per GPa can be many times that, and those tests say nothing of a magnet's slopes."}, "notes": ["Its molecules, chains or layers are only weakly bound to one another, so the modulus, and any slope per GPa, is rough.", "The remaining notes are on the crystal's structure and ground state.", "A real form can lie above another if it is made at high pressure or temperature. DFT can also misrank two forms, as r²SCAN puts rutile above anatase, and hcp Co above bcc.", "Where the moments lie on non-metals, the gap in r²SCAN+rVV10 can be far narrower than a hybrid functional's.", "r²SCAN+rVV10 can choose the wrong magnetic order, or give one to a crystal that really has none."], "caution": "Some of these results are doubtful; see the notes after them.", "values": {"gap_slope_with_pressure_meV_per_GPa": -54.6, "gap_slope_with_log_volume_eV": 0.56, "least_direct_gap_slope_with_log_volume_eV": 0.56, "log_moment_slope_with_log_volume": 0.02, "hydrostatic_bulk_modulus_GPa": 10.3}, "structure": {"cell": {"a": 6.147, "c": 5.133}, "sites": [["Ba", "1a", 0, 0, 0], ["O", "2h", 0.5, 0.5, 0.1176], ["O", "8s", 0.3989, 0, 0.2035]], "relaxed_in": "r²SCAN+rVV10", "starting_structure": "a calculated one from the Alexandria database"}, "ground_state": {"method": "r²SCAN+rVV10", "program": "dft", "energy_above_hull_meV_per_atom": 189, "band_gap_eV": 0.17, "magnetic_order": "antiferromagnetic", "kind_of_order_is_decided_in_this_method": false}, "notes_on_the_results": {"notes": ["With 1% less and more volume (steps of 0.01 in ln V), and the shape and atoms relaxed, in the same magnetic order, the pressure changes by +0.12 and −0.09 GPa, which is a bulk modulus of 10.3 GPa. Each 1% of volume changes a by 0.12% and c by 0.76%.", "The r²SCAN+rVV10 gap changes by −5 meV when squeezed and by +6 meV when stretched, so dE/d ln V is 0.56 eV and dE/dP is −54.6 meV per GPa.", "The gap stays direct, so the least direct gap has nearly the same slope.", "The integral of the spin density's size, which is 0.39 μB per atom, changes by −0.02% when squeezed and by +0.02% when stretched, so d ln m/d ln V is 0.02.", "Its elastic constants didn't settle whether the structure is mechanically stable, and these results are for it with its symmetry kept.", "A slope of under 1 eV in the volume is within the method's error, so even its sign is unsure.", "The remaining notes are on the crystal's structure and ground state.", "Another structure of this formula, one from the Materials Project in space group P4/mcc, lies 22 meV per atom below the crystal.", "The magnetic order is undecided, since the lowest states are too close to rank with confidence."]}, "run_times": {"this_property": ["r²SCAN+rVV10 relaxation in a fixed cell, 7 runs (22 atoms, 100 k-points, spin-polarised): from 11 s (1 step) to 18 s (4 steps) on 16 vCPUs (AMD EPYC), summing to 1.7 min.", "r²SCAN+rVV10 single point with band energies, 2 runs (22 atoms, 100 k-points, bands at 58 k-points, spin-polarised): 27 to 41 s each on 16 vCPUs.", "Together these used 46 vCPU-minutes."]}}